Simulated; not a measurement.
{"formula": "Ba4MnP4", "space_group": "P4_2/nmc", "property": "band gap", "method": {"name": "HSE06, without phonons or spin–orbit coupling", "program": "dft", "known_error": "In our tests HSE06 and r²SCAN disagreed on which magnets are half-metals, as on Co₂MnSi and Co₂FeSi, and we have no test of one spin's gap against measurement."}, "notes": ["The run keeps the crystal's symmetry, so it could miss a gap that needs orbitals or charges to order.", "HSE06 exaggerates a metal's splitting of the spins, and can make a half-metal of one that really has no such gap, or no moments.", "The remaining notes are on the crystal's structure and ground state.", "r²SCAN+rVV10 can give a metal moments that are too large, or that the real one lacks, and can choose the wrong order."], "structure": {"origin_choice": 2, "cell": {"a": 9.157, "c": 6.666}, "sites": [["Ba", "8g", 0.25, 0.0219, 0.5752], ["Mn", "2a", 0.75, 0.25, 0.75], ["P", "8g", 0.25, 0.5343, 0.0641]], "relaxed_in": "r²SCAN+rVV10", "starting_structure": "a calculated one from the Alexandria database"}, "values": {"band_gap_eV": 0.0, "gap_of_one_spin_eV": 1.49}, "ground_state": {"method": "r²SCAN+rVV10", "program": "dft", "energy_above_hull_meV_per_atom": 128, "band_gap_eV": 0.0, "magnetic_order": "ferromagnetic"}, "notes_on_the_results": {"notes": ["It is a half-metal in HSE06: the minority spin has a gap of 1.49 eV, with the Fermi level about 0.3 eV above the gap's lower edge.", "In r²SCAN+rVV10 it is a half-metal too."]}, "run_times": {"this_property": ["HSE06 single point with band energies (18 atoms, 36 k-points, bands at 11 k-points, spin-polarised): 70 s on 32 vCPUs (Intel Xeon).", "HSE06 single point (18 atoms, 36 k-points, spin-polarised): 35 s on 32 vCPUs (Intel Xeon).", "Together these used 56 vCPU-minutes."]}}